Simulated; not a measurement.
{"formula": "Cs3CdH5", "space_group": "I4/mcm", "property": "Bader charges", "method": {"name": "r²SCAN, with Bader's analysis of the density", "program": "our DFT code", "known_error": "In our tests on over 100 crystals, our DFT code's and VASP's mean charges of an element differed by 0.01 e in the median, and by about 0.3 e at most, in perchlorates, where our DFT code's match a calculation with all the electrons."}, "notes": ["Sites are numbered by element in the order of the structure's list, and are given only where an element's atoms differ by 0.05 e or more.", "A Bader charge is not an oxidation state: in a salt it's usually smaller, and in an alloy it also counts how the atoms share the space.", "Our own script averages the atoms' charges, and gives any maximum of the density on a bond between two like atoms of a non-metal or metalloid to those atoms.", "The remaining notes are on the crystal's structure and ground state.", "The gap in r²SCAN is typically 20 to 30% too narrow, by our tests."], "values": {"mean_charges_e": {"Cs": 0.79, "Cd": 0.51, "H": -0.57}, "charges_of_unlike_sites_e": {"H1": -0.76, "H2": -0.53}, "mean_basin_volumes_Å3": {"Cs": 40.0, "Cd": 25.1, "H": 15.5}}, "structure": {"cell": {"a": 8.376, "c": 12.7}, "sites": [["Cs", "4a", 0, 0, 0.25], ["Cs", "8h", 0.1797, 0.6797, 0], ["Cd", "4b", 0, 0.5, 0.25], ["H", "4c", 0, 0, 0], ["H", "16l", 0.1243, 0.6243, 0.3365]], "relaxed_in": "r²SCAN", "starting_structure": "a calculated one from the Materials Project"}, "ground_state": {"method": "r²SCAN", "program": "our DFT code", "energy_above_hull_meV_per_atom": 0, "magnetic_order": "none"}, "run_times": {"this_property": ["Our DFT code, r²SCAN single point with Bader charges (18 atoms, 5×5×5 k-mesh): 16 s on 4 vCPUs (AMD EPYC)."]}}